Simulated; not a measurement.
{"formula": "Sr3In2As4", "space_group": "Pnnm", "property": "Bader charges", "method": {"name": "r²SCAN+rVV10, with Bader's analysis of the density", "program": "our DFT code", "known_error": "In our tests on over 100 crystals, our DFT code's and VASP's mean charges of an element differed by 0.01 e in the median, and by about 0.3 e at most, in perchlorates, where our DFT code's match a calculation with all the electrons."}, "notes": ["Sites are numbered by element in the order of the structure's list, and are given only where an element's atoms differ by 0.05 e or more.", "A Bader charge is not an oxidation state: in a salt it's usually smaller, and in an alloy it also counts how the atoms share the space.", "Our own script averages the atoms' charges, and gives any maximum of the density on a bond between two like atoms of a non-metal or metalloid to those atoms."], "caution": "The crystal's structure or ground state is in some doubt; see the notes after the results.", "values": {"mean_charges_e": {"Sr": 1.43, "In": 0.67, "As": -1.41}, "charges_of_unlike_sites_e": {"As1": -1.45, "As2": -1.37}, "mean_basin_volumes_Å3": {"Sr": 20.0, "In": 23.2, "As": 37.6}}, "structure": {"cell": {"a": 6.951, "b": 16.661, "c": 4.433}, "sites": [["Sr", "2a", 0, 0, 0], ["Sr", "4g", 0.2914, 0.1982, 0], ["In", "4g", 0.1363, 0.4144, 0], ["As", "4g", 0.2384, 0.8327, 0], ["As", "4g", 0.2431, 0.569, 0]], "relaxed_in": "r²SCAN+rVV10", "starting_structure": "a calculated one from the Alexandria database"}, "ground_state": {"method": "r²SCAN+rVV10", "program": "our DFT code", "energy_above_hull_meV_per_atom": 0, "magnetic_order": "none"}, "notes_on_the_results": {"notes": ["The remaining notes are on the crystal's structure and ground state.", "Learned potentials relaxed some other structures of this formula and put them higher, and DFT didn't calculate them, so one may still be lower.", "At its size, the gap in r²SCAN+rVV10 is typically 20 to 40% too narrow, by our tests, and can be under half the real one."]}, "run_times": {"this_property": ["Our DFT code, r²SCAN+rVV10 single point with Bader charges (18 atoms, 84 k-points): 23 s on 16 vCPUs (AMD EPYC)."]}}